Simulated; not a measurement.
{"film": "hydrogenated amorphous silicon carbonitride (SiCN:H) with 21% H", "guest": "Zn", "charge": "0", "method": "Plane-wave PAW DFT in our DFT code, at Γ, in fixed periodic cells with one added atom of the guest. Many starts were proposed by a learned potential, and r²SCAN found every structure here, with a cutoff of 330 eV, coarse grids and a held total spin. Energies are single points at those structures, with a free spin and the program's search for lower electronic states, in r²SCAN, r²SCAN+rVV10 and PBEsol at 570 eV, and in HSE06 and DD-PBE0 at 510 eV. (The cutoffs are smooth, and the program's warnings quote their upper ends, 10% higher.) Another method may prefer another site, spin or path than r²SCAN's. DD-PBE0 is PBE0 with 1/ε∞ of exact exchange, here 0.23. A full shell with a wide gap was tested for a magnetic state only in r²SCAN. There is no spin–orbit coupling, and no thermal or zero-point term. A cell's highest filled and lowest empty Kohn–Sham levels are given where they lie at the guest, shifted for its images, which can put them outside the gap.", "cells": "The film is modelled by 5 periodic cells, with no surface, which were chosen from 12 for a low energy and a wide gap. Each was built from chosen groups, with no dangling bond, by Wooten, Winer and Weaire's bond switching on our own rough springs, at a chosen 2.35 g/cm³, so its chemistry is assumed, and a deposited film has more defects. The learned potential PET-MAD-S 1.6 then relaxed each, with or without a brief anneal, and kept whichever of 60 or more local disturbances lowered it, and r²SCAN+rVV10 relaxed it to zero stress. This record uses 2 of them. Once relaxed, the first has one twofold N.", "check_against_measurements": "This film and charge haven't been checked. In the method's main check, which it missed, singly charged ions' barriers in SiO₂ and As₂Se₃ were about a quarter too low. Six looser comparisons were from 56% too low to 31% too high, and four disputed or doubtful measurements were missed by factors of 2 to 9.", "known_errors": "Cells' barriers scatter by a median 21% of their mean. A missed chain leaves a barrier too high, and a missed site too low. Searched twice as hard from another seed, 11 barriers under 2.8 eV moved by a mean of 7% (37% at worst). Higher ones are usually too high: 11 moved by a mean of 12% (39% at worst), mostly downwards. The RPA, at r²SCAN's structures, differed from 113 full shells' barriers by a mean of 4%, and VASP's r²SCAN from 14 barriers by 1%. In cells four times as large, 9 barriers at charge +1 moved by a mean of 1.4%, and 3 other saddles weren't found again. Real films have rarer and deeper traps, and other defects, than a few small cells do.", "film_alone": {"atoms_in_a_cell": {"Si": 46, "N": 32, "C": 26, "H": 28}, "density_g_per_cm3": 2.51, "r²SCAN_permittivity_at_Γ_as_a_median_of_three_cells": {"static": 7.48, "optical": 4.29}, "gap_at_Γ_eV": {"r²SCAN": 3.16, "r²SCAN+rVV10": 3.14, "PBEsol": 2.68, "HSE06": 3.91, "DD-PBE0": 4.5}, "flaws_summed_over_these_cells": {"N with 2 bonds": 1, "C with 5 bonds": 1, "Si with 5 bonds": 1, "N with 4 bonds": 1}}, "definitions": "A cell's barrier is the highest top on the lowest chain of hops found that takes the guest from its lowest site to a site at least 10 Å away, and counts from the lowest site. The search, in r²SCAN, pulled the guest from the low sites in many directions, ran elastic bands between some of them, converged the saddles that mattered, and relaxed to both sides of each. The other methods were run only at the first site and r²SCAN's one or two highest tops, so they can miss their own highest. It's that atom's own barrier, with no field and no other defect. The charge is the whole cell's, and the barrier has no correction for its images. The film's strain energy is that of its atoms as they stand, with the guest taken away, over the untouched film. Its lasting change compares the last site with the first, each emptied and relaxed. Two of the film's atoms count as bonded up to 0.33 Å over their covalent radii's sum, unless both are Si, Ge, B or P and they share two or more N, O or C neighbours. A bond is listed as broken or made only if their distance also changes by over 0.5 Å, and a metal's contacts with metals, Si or Ge aren't listed.", "this_charge's_mean_energy_over_the_stablest_at_mid-gap_eV": {"r²SCAN": 0.0, "HSE06": 0.0}, "methods_spread_percent_of_r²SCAN's": 13, "methods_agree_on_the_cells'_order": true, "rates": {"about": "log₁₀ of the rate a second of such a move, from each method's mean barrier, with an assumed prefactor of 10¹³ a second, no field, and the film and the charge unchanged. An error of 0.2 eV is 1.5 powers of ten at 400 °C.", "100 °C": {"r²SCAN": -29.7, "r²SCAN+rVV10": -29.4, "PBEsol": -25.4, "HSE06": -30.9, "DD-PBE0": -30.8, "r²SCAN's_slowest_and_fastest_cells": [-36.3, -23.1]}, "400 °C": {"r²SCAN": -10.7, "r²SCAN+rVV10": -10.5, "PBEsol": -8.3, "HSE06": -11.3, "DD-PBE0": -11.3, "r²SCAN's_slowest_and_fastest_cells": [-14.3, -7.0]}}, "by_cell": {"cell 1": {"search": "8 paths that a learned potential proposed, 249 pulls (72 of them drawing together atoms of the film that had lost a bond) and 5 bands met 131 sites and 45 converged saddles, in 11,454 force calls, of which the last 3,942 gained little or nothing.", "r²SCAN": {"lowest_site": {"film's_bonds_changed": {"broken": {"Si–C": 5, "Si–N": 3}, "made": {"Si–N": 3, "Si–C": 1}}, "neighbours_Å": "C 1.96, C 2.05, C 2.12, Si 2.90", "guest's_Bader_charge_e": 0.84, "cell's_moment_μB": 0, "film's_strain_energy_eV": 2.1, "atoms_within_3.6_Å_of_the_guest_xyz": "C -0.15 0.90 1.73; C -1.47 -1.10 -0.93; C 0.51 1.73 -1.11; H -2.32 -0.68 -0.40; N 2.51 -0.12 -0.90; Si 1.30 0.61 -2.26; Si -1.87 1.52 1.45; Si 2.26 -1.76 -0.42; Si -1.38 -0.42 -2.61; Si -1.08 2.36 -1.51; Si -0.31 -0.33 3.10; Si 1.26 2.16 1.98; Si -1.27 -2.90 -0.73; N 0.25 -0.41 -3.25; N -1.34 -1.64 2.52; N -2.11 2.57 -0.11; N 2.56 -1.77 1.29; N -2.00 1.25 -2.45; N -3.21 0.22 1.48; Si 1.85 2.95 -0.80"}, "highest_top": {"distance_from_the_lowest_site_Å": 3.2, "film's_bonds_changed_since_then": {"broken": {"Si–N": 1}, "made": {"Si–C": 2}}, "neighbours_Å": "H 1.97, H 2.00, Si 2.40, Si 2.83", "guest's_Bader_charge_e": 0.28, "cell's_moment_μB": 0, "highest_filled_level": {"over_the_film's_valence_edge_eV": 0.68, "share_on_the_guest": 0.33}, "film's_strain_energy_eV": -0.01, "atoms_within_3.6_Å_of_the_guest_xyz": "H -0.08 -0.15 -1.96; H 0.19 -1.69 -1.05; Si -0.47 1.84 1.46; C 0.00 -1.27 -2.04; H 0.80 -1.53 1.90; H -1.13 -1.75 1.61; N -2.48 -0.97 -0.89; Si -2.75 -0.32 0.61; N 0.73 2.72 0.49; N 0.74 1.05 2.59; N -1.89 -1.14 1.88; C -2.53 1.51 0.44; H 2.91 -0.19 -1.17; N -1.10 2.16 -2.03; Si 0.89 -0.61 3.06; H 2.28 1.15 -2.10; Si -1.86 -1.30 -2.44; Si -0.11 3.26 -1.01; H 2.55 -2.26 0.57; C 2.68 0.15 -2.19; H -0.12 -3.39 -0.99; Si 1.61 -1.17 -2.94"}, "hops": [{"top_eV": 1.77, "neighbours_at_the_top_Å": "C 2.00, Si 2.14, N 2.25, Si 2.30", "next_site_eV": 1.39, "neighbours_there_Å": "N 2.12, N 2.19, Si 2.30, C 2.30, Si 2.37, Si 2.57", "guest_moves_Å": 2.4, "film's_largest_move_Å": 1.6, "lesser_sites_passed": 1}, {"top_eV": 2.68, "neighbours_at_the_top_Å": "H 1.97, H 2.00, Si 2.40, Si 2.83", "next_site_eV": 1.92, "neighbours_there_Å": "H 2.12", "guest_moves_Å": 3.5, "film's_largest_move_Å": 1.2}, {"top_eV": 2.12, "neighbours_at_the_top_Å": "H 2.07", "next_site_eV": 1.26, "neighbours_there_Å": "H 2.10, N 2.35, Si 2.41", "guest_moves_Å": 3.7, "film's_largest_move_Å": 0.5}, {"top_eV": 1.5, "neighbours_at_the_top_Å": "Si 2.41", "next_site_eV": 0.4, "neighbours_there_Å": "N 1.94, Si 2.29", "guest_moves_Å": 1.2, "film's_largest_move_Å": 1.0}, {"top_eV": 1.86, "top_is": "the highest point of a pull or a band, as no saddle converged", "neighbours_at_the_top_Å": "H 1.83, N 2.08, N 2.10, Si 2.42, Si 2.74", "next_site_eV": 1.45, "neighbours_there_Å": "H 1.85, N 1.99, N 2.14, Si 2.26", "guest_moves_Å": 2.7, "film's_largest_move_Å": 1.3, "lesser_sites_passed": 1}, {"top_eV": 2.35, "neighbours_at_the_top_Å": "H 1.76, N 2.01, Si 2.27, Si 2.79", "next_site_eV": 1.38, "neighbours_there_Å": "H 1.59, Si 2.33", "guest_moves_Å": 2.8, "film's_largest_move_Å": 1.0, "lesser_sites_passed": 1}], "film's_bonds_changed_at_the_end": {"broken": {"Si–N": 1}, "made": {"Si–C": 3, "Si–N": 3}}, "lasting_change_in_the_film_eV": -2.31}}, "cell 2": {"search": "7 paths that a learned potential proposed, 353 pulls and 8 bands met 158 sites and 41 converged saddles, in 18,936 force calls, of which the last 9,290 gained little or nothing.", "r²SCAN": {"lowest_site": {"film's_bonds_changed": {"broken": {"Si–N": 1, "Si–C": 1}}, "neighbours_Å": "H 1.75, C 2.18, Si 2.24, Si 2.55", "guest's_Bader_charge_e": 0.56, "cell's_moment_μB": 0, "lowest_empty_level": {"over_the_film's_valence_edge_eV": 2.25, "share_on_the_guest": 0.21}, "film's_strain_energy_eV": 1.41, "atoms_within_3.6_Å_of_the_guest_xyz": "H -0.86 1.09 -1.06; C 1.80 -0.85 0.89; Si -1.30 -1.03 1.51; Si 2.44 -0.34 -0.68; H 0.19 0.73 2.52; N 0.05 -2.70 -0.50; H -2.00 1.67 0.88; Si -0.86 0.80 -2.59; Si 0.92 -2.53 1.03; N -0.78 -0.91 -2.85; N 2.09 -1.49 -1.87; N 0.83 0.97 -2.94; H -3.07 1.05 -0.38; C -0.31 -2.41 2.33; N -2.57 -2.07 0.73; H 1.41 2.50 1.80; H -0.31 2.56 2.21; Si 2.18 -0.24 2.65; N 0.91 0.74 3.25; C -2.93 1.85 0.34; Si 1.06 -0.92 -3.21"}, "highest_top": {"distance_from_the_lowest_site_Å": 8.2, "film's_bonds_changed_since_then": {"broken": {"Si–C": 1, "Si–N": 2}, "made": {"Si–N": 1, "Si–C": 1}}, "neighbours_Å": "N 2.03, C 2.09, N 2.28, Si 2.39, Si 2.62", "guest's_Bader_charge_e": 0.72, "cell's_moment_μB": 0.0, "guest's_Hirshfeld_moment_μB": 0.16, "highest_filled_level": {"over_the_film's_valence_edge_eV": 0.95, "share_on_the_guest": 0.17}, "lowest_empty_level": {"over_the_film's_valence_edge_eV": 1.3, "share_on_the_guest": 0.06}, "film's_strain_energy_eV": 4.85, "atoms_within_3.6_Å_of_the_guest_xyz": "N -1.50 -1.22 0.62; C -0.43 1.31 1.58; N -1.02 -0.31 -2.02; Si 2.09 0.26 1.13; N 0.26 2.28 -1.18; Si -1.32 1.55 -1.66; Si -2.29 -1.04 -0.95; Si -2.08 0.23 1.71; H 2.28 -1.23 1.14; Si 0.00 2.86 0.47; H 2.78 0.82 -1.13; C 3.22 0.96 -0.13; Si -0.04 -1.39 -3.14; H 0.50 -3.06 -1.52"}, "hops": [{"top_eV": 2.26, "neighbours_at_the_top_Å": "H 1.94, N 2.21, N 2.40", "next_site_eV": 1.04, "neighbours_there_Å": "none (the nearest is H at 2.25)", "guest_moves_Å": 6.7, "film's_largest_move_Å": 0.7, "lesser_sites_passed": 2}, {"top_eV": 2.04, "neighbours_at_the_top_Å": "N 2.33, Si 2.51, Si 2.74", "next_site_eV": 0.76, "neighbours_there_Å": "N 2.13, N 2.31, Si 2.32", "guest_moves_Å": 3.3, "film's_largest_move_Å": 1.6}, {"top_eV": 3.65, "neighbours_at_the_top_Å": "N 2.03, C 2.09, N 2.28, Si 2.39, Si 2.62", "next_site_eV": 3.09, "neighbours_there_Å": "H 1.67, N 1.96, N 2.05, C 2.45", "guest_moves_Å": 0.3, "film's_largest_move_Å": 2.0, "lesser_sites_passed": 2}, {"top_eV": 3.35, "neighbours_at_the_top_Å": "C 1.92, N 1.96, Si 2.34, N 2.38", "next_site_eV": 1.3, "neighbours_there_Å": "N 1.99, C 2.18, Si 2.31, N 2.33, Si 2.59", "guest_moves_Å": 3.1, "film's_largest_move_Å": 1.0, "lesser_sites_passed": 3}], "film's_bonds_changed_at_the_end": {"broken": {"Si–C": 1, "Si–N": 2}, "made": {"Si–N": 2, "Si–C": 1}}, "lasting_change_in_the_film_eV": 0.58}}}, "doubts": ["Some of these results are doubtful; see the notes after them."], "notes_on_the_results": {"doubts": ["At the lowest site in cell 1, the guest binds to or undoes a flaw of the cell's own (C with 5 bonds), which may hold some of the charge, and may be rarer in a real film.", "At the highest top in cell 2, the state in r²SCAN, r²SCAN+rVV10, PBEsol, HSE06 and DD-PBE0 has opposite spins on different atoms, but the structure was found without spin.", "At the lowest site in cell 2, the guest binds to or undoes a flaw of the cell's own (N with 4 bonds), which may hold some of the charge, and may be rarer in a real film.", "In cell 2 a clearly lower chain goes 9.5 Å, so the barrier depends much on the distance that is asked."]}, "run_times": ["further relaxations at one charge, in r²SCAN at the searches' cutoff, in our DFT code, 2 runs (133 atoms): 1,719 to 2,036 s each on 8 vCPUs (Intel Xeon).", "a stretch of the search for hops, in r²SCAN at the searches' cutoff, in our DFT code, 6 runs (133 atoms): 3,071 to 7,746 s each on 16 vCPUs (AMD EPYC, Intel Xeon, Intel Xeon 6975P-C).", "searches for saddles and their ends with a learned potential, and not DFT, 4 runs (133 atoms): 416 to 899 s each on one shared H100.", "saddles from proposed paths, in r²SCAN at the searches' cutoff, in our DFT code, 2 runs (133 atoms): 8,528 to 14,067 s each on 8 vCPUs (Intel Xeon).", "bands that could complete a lower chain, in r²SCAN at the searches' cutoff, in our DFT code, 2 runs (133 atoms): 39 to 40 s each on one H100.", "single points in r²SCAN, with the search for lower states, in our DFT code, 8 runs (132 to 133 atoms): 91 to 1,516 s each on 8 vCPUs (AMD EPYC, AMD EPYC 9755, Intel Xeon).", "single points in r²SCAN, then r²SCAN+rVV10, then PBEsol, with the search for lower states, in our DFT code, 4 runs (133 atoms): 84 to 705 s each on 8 vCPUs (AMD EPYC, Intel Xeon).", "single points in HSE06, then DD-PBE0, with the search for lower states, in our DFT code, 4 runs (133 atoms): 14 to 36 s each on one H100.", "relaxations of the film with the guest taken out, in r²SCAN at the searches' cutoff, in our DFT code, 2 runs (132 atoms): 233 to 290 s each on 4 vCPUs (AMD EPYC, AMD EPYC 9755).", "a stretch of the search for hops, in r²SCAN at the searches' cutoff, in our DFT code (133 atoms): 924 s on one H100."]}